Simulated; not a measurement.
{"formula": "CuInGa5", "space_group": "P4/mmm", "property": "optical response and colour of a metal", "method": {"name": "r²SCAN", "program": "dft", "known_error": "In our tests on 21 metals, its reflectance near 633 nm missed the measured one by 4 percentage points in the median, but by 19 to 28 in copper, TiN and AuAl₂, and in an earlier test by 38 in VN."}, "notes": ["The spectrum is that of independent particles, without local fields or spin–orbit coupling. The free electrons' damping isn't calculated, but taken as 0.1 eV. The transitions between bands are smeared by 0.1 eV, and their lifetimes, which would smooth peaks and dips, are left out.", "A reflectance is a flat surface's at normal incidence, and the colour is that of its mirror reflection in daylight. They and ε are means over polarisations. The film is free-standing and has that mean ε, and the sunlight is AM1.5G. The sphere is far smaller than the wavelength, and a value for a range is a mean over photon energy.", "The lowest plasmon is taken as the first energy at which ε₁ rises through zero with an ε₂ under 2, or under 5 if that zero is sharp. The strongest peak of energy loss can lie far higher. Over 8 eV ε₁ often grazes zero, so the plasmon can be many eV wide, and another zero could have counted. Its energy hasn't been tested against measurement."], "structure": {"cell": {"a": 4.068, "c": 7.81}, "sites": [["Cu", "1a", 0, 0, 0], ["In", "1b", 0, 0, 0.5], ["Ga", "1d", 0.5, 0.5, 0.5], ["Ga", "4i", 0, 0.5, 0.1901]], "relaxed_in": "r²SCAN", "starting_structure": "a calculated one from the Alexandria database"}, "values": {"unscreened_plasma_energy_of_free_electrons_eV": 9.3, "least_unscreened_plasma_energy_over_polarisations_eV": 9.19, "polarisation_of_plasmon_and_onset": "none, as they are those of the mean ε", "lowest_plasmon_eV": 13.29, "interband_onset_eV": null, "reflectance_percent": {"450 nm": 88, "550 nm": 89, "633 nm": 86, "650 nm": 86}, "permittivity_at_633_nm": {"ε1": -43, "ε2": 28}, "interband_ε2": {"0.5 eV": 131, "0.75 eV": 122, "1 eV": 80, "1.25 eV": 49, "1.5 eV": 34, "2 eV": 25, "3 eV": 6.6, "5 eV": 2.3}, "plasmonic_quality_−ε1/ε2_at_633_nm": 1.6, "colour_CIELAB": {"L*": 95, "a*": -1, "b*": 0, "C*": 1}, "sunlight_absorbed_by_an_opaque_piece_percent": 12, "daylight_through_a_10_nm_film_percent": 10, "width_of_hyperbolic_range_eV": 0.0, "absorption_of_a_small_sphere_in_water_um2_per_um3": {"400 to 700 nm": 3.9, "700 to 1350 nm": 1.1}, "mean_interband_ε2_from_800_to_2500_nm": 82}, "ground_state": {"method": "r²SCAN", "program": "dft", "energy_above_hull_meV_per_atom": 141, "magnetic_order": "none"}, "notes_on_the_results": {"notes": ["The free electrons' plasma energy is 9.30 eV (9.4 across c and 9.2 along c). With the transitions between bands, the lowest plasmon lies at 13.29 eV, where the mean ε₁ rises through zero and ε₂, with the free electrons' part, is 0.24.", "The mean ε₂ of the transitions between bands is already over 1 at 0.3 eV, the lowest energy that is looked at, so no onset is given. A clear window, in which it stays under 1 just above the plasmon, is looked for only where the plasmon lies under 5 eV.", "At 633 nm, depending on the polarisation, it reflects 84% across c and 91% along c, a contrast of 8 points by the unrounded values.", "The absorption of a small sphere of it in water has no strong, clear peak between 0.5 and 5 eV, but rises to 70 μm² per μm³ by 5 eV. The sphere's plasmon needs ε₁ near −3.5 and a small ε₂."]}, "run_times": {"this_property": ["r²SCAN single point with independent-particle optics (7 atoms, 486 k-points, 92 bands, k·p interpolation between the k-points): 55 s on 4 vCPUs (AMD EPYC)."]}}